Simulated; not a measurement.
{"formula": "MgZrTeO6", "space_group": "P-31c", "property": "band gap under pressure", "method": {"name": "r²SCAN, from cells of slightly less and more volume with the shape and atoms relaxed, at 0 K", "program": "dft", "known_error": "In our tests of r²SCAN on nine mostly stiff crystals without moments, the gap's dE/d ln V was on average 1.0 eV from the measured one and its dE/dP 7 meV per GPa, though a soft crystal's error per GPa can be many times that."}, "notes": ["The slopes leave out spin–orbit coupling, which can change them.", "The remaining notes are on the crystal's structure and ground state.", "The gap in r²SCAN is typically 20 to 30% too narrow, by our tests."], "caution": "Some of these results are doubtful; see the notes after them.", "values": {"gap_slope_with_pressure_meV_per_GPa": 34.6, "gap_slope_with_log_volume_eV": -3.87, "least_direct_gap_slope_with_log_volume_eV": null, "hydrostatic_bulk_modulus_GPa": 112}, "structure": {"cell": {"a": 5.279, "c": 8.945}, "sites": [["Mg", "2b", 0, 0, 0], ["Zr", "2c", "1/3", "2/3", 0.25], ["Te", "2d", "2/3", "1/3", 0.25], ["O", "12i", 0.0252, 0.3624, 0.6321]], "relaxed_in": "r²SCAN", "starting_structure": "a calculated one from the Alexandria database"}, "ground_state": {"method": "r²SCAN", "program": "dft", "energy_above_hull_meV_per_atom": 115, "band_gap_eV": 3.63, "band_gap_with_spin_orbit_eV": 3.64, "magnetic_order": "none"}, "notes_on_the_results": {"notes": ["With 2% less and more volume (steps of 0.02 in ln V), and the shape and atoms relaxed, the pressure changes by +2.36 and −2.11 GPa, which is a bulk modulus of 112 GPa. Each 1% of volume changes a by 0.19% and c by 0.62%.", "The r²SCAN gap changes by +78 meV when squeezed and by −77 meV when stretched, so dE/d ln V is −3.87 eV and dE/dP is 34.6 meV per GPa.", "The least direct gap changes by +56 meV when squeezed and by −67 meV when stretched. Those make no single slope. The squeezed side alone gives a dE/d ln V of −2.81 eV and the stretched side −3.34, and neither counts as a result."]}, "run_times": {"this_property": ["r²SCAN relaxation in a fixed cell, 5 runs (18 atoms, 245 k-points): from 8 s (1 step) to 11 s (3 steps) on 16 vCPUs, summing to 50 s.", "r²SCAN single point with band energies, 3 runs (18 atoms, 48 k-points): from 7 s (bands at 25 k-points) to 8 s (bands at 26 k-points) on 4 vCPUs (AMD EPYC), summing to 22 s.", "Together these used 15 vCPU-minutes."]}}